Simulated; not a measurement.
{"formula": "K2PdP2", "space_group": "Cmcm", "property": "effective masses", "method": {"name": "r²SCAN+rVV10 without spin–orbit coupling or phonons, as the bare bands' conductivity masses, averaged over each edge's carriers at 300 K", "program": "The DFT code and BoltzTraP2 26.3.1", "known_error": "In our tests against HSE06 with spin–orbit coupling, r²SCAN's mean masses were 8% off for the electrons of 12 semiconductors and 13% off for the holes of nine, which were mostly too light."}, "notes": ["A carrier's mass is the harmonic mean over directions.", "The distance to the next band is the least at one k-point, among the states within 0.1 eV of the edge.", "Values are capped at 50 mₑ. A heavier mass is only rough, and the interpolation's noise can make it far too light.", "Coordinates of k are in the reciprocal axes of the conventional cell."], "caution": "Some of these results are doubtful; see the notes after them.", "structure": {"cell": {"a": 6.281, "b": 14.015, "c": 5.838}, "sites": [["K", "4c", 0, 0.2098, 0.25], ["K", "4c", 0, 0.5797, 0.25], ["Pd", "4a", 0, 0, 0], ["P", "8g", 0.1726, 0.8876, 0.25]], "relaxed_in": "r²SCAN+rVV10", "starting_structure": "a calculated one from the Materials Project"}, "values": {"electron_mass_mₑ": 1.5, "electron_masses_by_direction_mₑ": {"along a": 0.66, "along c": 3.2, "along b": 6.2}, "electron_density_of_states_mass_mₑ": 5.0, "effective_density_of_conduction_states_at_300_K_per_cm3": 2.8e+20, "conduction_bottom_at": "near k = (0.55, 0, 0.35)", "distance_to_the_next_conduction_band_eV": 0.0, "hole_mass_mₑ": 0.75, "hole_masses_by_direction_mₑ": {"along c": 0.26, "along b": 17, "along a": "over 50"}, "hole_density_of_states_mass_mₑ": 4.7, "effective_density_of_valence_states_at_300_K_per_cm3": 2.6e+20, "valence_top_at": "near k = (0.27, 1, 0)", "distance_to_the_next_valence_band_eV": 0.48}, "ground_state": {"method": "r²SCAN+rVV10", "program": "dft", "energy_above_hull_meV_per_atom": 0, "magnetic_order": "none"}, "notes_on_the_results": {"notes": ["Holes, whose edge lies at a point near k = (0.27, 1, 0): 0.26 mₑ along c, 16.6 along b and 51 along a, with a harmonic mean of 0.75. Their density-of-states mass, with all bands and valleys, is 4.70 mₑ. At the edge's own wavevector, the next band lies 1.02 eV lower. Among the states within 0.1 eV of the edge, that vertical distance falls to about 0.48 eV.", "HSE06 puts the valence top at zone-boundary point k = (0, 1, 0.5), so the holes' masses may differ from these.", "The remaining notes are on the crystal's structure and ground state.", "At its size, the gap in r²SCAN+rVV10 is typically 20 to 40% too narrow, by our tests, and can be under half the real one."]}, "run_times": {"this_property": ["r²SCAN+rVV10 single point with band energies, 2 runs (10 atoms, 36 k-points): 8 s (bands at 2 k-points) and 16 s (bands at 42 k-points) on 4 vCPUs (AMD EPYC).", "r²SCAN+rVV10 single point with band energies, 5 runs (10 atoms, 36 k-points): from 10 s (bands at 266 k-points) to 15 s (bands at 320 k-points) on 16 vCPUs (AMD EPYC), summing to 60 s.", "BoltzTraP2, band interpolation and Boltzmann transport (10 atoms, 5 bands, 771 irreducible k-points): 22 s on 4 vCPUs (AMD EPYC).", "Together these used 19 vCPU-minutes."]}}